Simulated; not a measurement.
{"formula": "BaRhSn", "space_group": "C2/m", "property": "electric field gradients and quadrupole couplings", "method": {"name": "r²SCAN", "program": "dft", "known_error": "In our tests on 74 crystals, 83 quadrupole couplings of various elements lay typically 10% from the measured ones, and within 25% four times in five, though small ones can be far off."}, "notes": ["The gradients are for atoms at rest. Vzz is the tensor's principal value of largest size. A coupling is the size of eQVzz/h, for the isotope's tabulated quadrupole moment Q (Stone, IAEA, INDC(NDS)-0833, 2021).", "Spin–orbit coupling is left out, which can move the gradients at and beside Sn. In our tests it moved some heavy elements' by next to nothing, and Bi's in Bi₂Se₃ by over half."], "caution": "Some of these results are doubtful; see the notes after them.", "structure": {"cell": {"a": 12.387, "b": 4.744, "c": 5.923, "beta": 100.33}, "sites": [["Ba", "4i", 0.1212, 0, 0.3295], ["Rh", "4i", 0.1989, 0, 0.8843], ["Sn", "4i", 0.3951, 0, 0.1531]], "relaxed_in": "r²SCAN", "starting_structure": "a calculated one from the Open Quantum Materials Database"}, "values": {"sites": {"Ba": {"Vzz_1e21_V_per_m2": -5.48, "asymmetry": 0.41, "Vzz_axis": "towards a neighbouring Rh", "isotope": "137Ba", "quadrupole_coupling_size_MHz": 31.3, "highest_NQR_line_MHz": 16.1}, "Rh": {"Vzz_1e21_V_per_m2": 9.22, "asymmetry": 0.48}, "Sn": {"Vzz_1e21_V_per_m2": 19.0, "asymmetry": 0.91}}}, "ground_state": {"method": "r²SCAN", "program": "dft", "energy_above_hull_meV_per_atom": 0, "magnetic_order": "none"}, "notes_on_the_results": {"notes": ["At Rh and Sn, a coarser mesh of k-points may change the gradient by up to a quarter, or by 0.04 × 10²¹ V/m² where it is small.", "Where the asymmetry is near 1, Vzz's sign and axis say little."]}, "run_times": {"this_property": ["r²SCAN single point with electric field gradients, 2 runs (6 atoms): 16 s (1,200 k-points) and 28 s (2,592 k-points) on 16 vCPUs (AMD EPYC)."]}}